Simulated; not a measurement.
{"formula": "Rh(SO4)F", "space_group": "P-1", "property": "infrared spectrum", "method": {"name": "r²SCAN, from the harmonic vibrations at Γ and the Born charges", "program": "dft", "known_error": "In our tests of r²SCAN on 200 measured infrared and Raman lines of 41 crystals, half of the frequencies were within 1.6% and nine in ten within 7%, soft ones worst, but no intensity was compared with a measurement."}, "notes": ["By symmetry, the optical modes are 18Ag, seen in Raman spectra alone; and 21Au, seen in infrared spectra alone.", "Only a few kinds of bond are examined in naming a mode's motion, so it may also stretch others.", "The lines are at their harmonic, transverse frequencies. Stability away from Γ wasn't calculated. Intensities are areas, averaged over directions and for a mole of the formula as it's written. A relative one has the largest as 100, and is null where symmetry forbids the line. Only the main shares of the kinetic energy are given.", "The remaining notes are on the crystal's structure and ground state.", "In our tests on compounds of Rh, Ir, Pd, Pt or Au with oxygen or a halogen, the gap in r²SCAN was typically 30 to 50% narrower than HSE06's, which may itself be too wide."], "caution": "Some of these results are doubtful; see the notes after them.", "values": {"infrared_active_lines": 21, "strongest_line_cm-1": 1051, "its_intensity_km_per_mol": 1710, "total_intensity_km_per_mol": 6007, "highest_polar_longitudinal_frequency_cm-1": 1171, "lines": [{"frequency_cm-1": 75, "symmetry": "Ag", "relative_intensity": null, "raman_active": true, "kinetic_energy": "O 79%", "motion": "turns SO₄ groups"}, {"frequency_cm-1": 129, "symmetry": "Au", "relative_intensity": 0, "raman_active": false, "kinetic_energy": "O 60%, Rh 37%", "motion": "turns SO₄ groups"}, {"frequency_cm-1": 134, "symmetry": "Ag", "relative_intensity": null, "raman_active": true, "kinetic_energy": "O 64%, F 21%, S 15%"}, {"frequency_cm-1": 161, "symmetry": "Au", "relative_intensity": 0, "raman_active": false, "kinetic_energy": "O 50%, Rh 46%"}, {"frequency_cm-1": 197, "symmetry": "Ag", "relative_intensity": null, "raman_active": true, "kinetic_energy": "F 66%, O 25%"}, {"frequency_cm-1": 212, "symmetry": "Au", "relative_intensity": 0, "raman_active": false, "kinetic_energy": "O 54%, Rh 38%"}, {"frequency_cm-1": 213, "symmetry": "Ag", "relative_intensity": null, "raman_active": true, "kinetic_energy": "O 81%, S 18%", "motion": "shifts SO₄ groups"}, {"frequency_cm-1": 222, "symmetry": "Au", "relative_intensity": 0, "raman_active": false, "kinetic_energy": "O 48%, Rh 30%"}, {"frequency_cm-1": 237, "symmetry": "Au", "relative_intensity": 2, "raman_active": false, "kinetic_energy": "Rh 60%, F 21%, O 16%"}, {"frequency_cm-1": 253, "symmetry": "Au", "relative_intensity": 0, "raman_active": false, "kinetic_energy": "F 72%, Rh 17%"}, {"frequency_cm-1": 269, "symmetry": "Ag", "relative_intensity": null, "raman_active": true, "kinetic_energy": "O 84%, S 15%"}, {"frequency_cm-1": 284, "symmetry": "Au", "relative_intensity": 6, "raman_active": false, "kinetic_energy": "Rh 53%, O 40%"}, {"frequency_cm-1": 303, "symmetry": "Ag", "relative_intensity": null, "raman_active": true, "kinetic_energy": "O 76%, S 23%", "motion": "shifts SO₄ groups"}, {"frequency_cm-1": 317, "symmetry": "Ag", "relative_intensity": null, "raman_active": true, "kinetic_energy": "O 86%", "motion": "turns SO₄ groups"}, {"frequency_cm-1": 325, "symmetry": "Au", "relative_intensity": 3, "raman_active": false, "kinetic_energy": "O 73%, Rh 23%"}, {"frequency_cm-1": 347, "symmetry": "Ag", "relative_intensity": null, "raman_active": true, "kinetic_energy": "F 93%"}, {"frequency_cm-1": 353, "symmetry": "Au", "relative_intensity": 9, "raman_active": false, "kinetic_energy": "O 41%, Rh 38%"}, {"frequency_cm-1": 381, "symmetry": "Au", "relative_intensity": 2, "raman_active": false, "kinetic_energy": "O 51%, Rh 34%"}, {"frequency_cm-1": 439, "symmetry": "Ag", "relative_intensity": null, "raman_active": true, "kinetic_energy": "O 97%", "motion": "bends SO₄ groups"}, {"frequency_cm-1": 467, "symmetry": "Au", "relative_intensity": 2, "raman_active": false, "kinetic_energy": "O 77%", "motion": "bends SO₄ groups"}, {"frequency_cm-1": 488, "symmetry": "Au", "relative_intensity": 2, "raman_active": false, "kinetic_energy": "F 55%, Rh 25%, O 17%"}, {"frequency_cm-1": 500, "symmetry": "Ag", "relative_intensity": null, "raman_active": true, "kinetic_energy": "O 89%", "motion": "bends SO₄ groups"}, {"frequency_cm-1": 521, "symmetry": "Au", "relative_intensity": 3, "raman_active": false, "kinetic_energy": "O 75%", "motion": "bends SO₄ groups"}, {"frequency_cm-1": 540, "symmetry": "Au", "relative_intensity": 21, "raman_active": false, "kinetic_energy": "F 77%, Rh 20%", "motion": "stretches Rh–F"}, {"frequency_cm-1": 558, "symmetry": "Ag", "relative_intensity": null, "raman_active": true, "kinetic_energy": "F 99%", "motion": "stretches Rh–F"}, {"frequency_cm-1": 603, "symmetry": "Ag", "relative_intensity": null, "raman_active": true, "kinetic_energy": "O 79%, S 20%", "motion": "bends SO₄ groups"}, {"frequency_cm-1": 621, "symmetry": "Au", "relative_intensity": 5, "raman_active": false, "kinetic_energy": "O 80%, S 16%", "motion": "bends SO₄ groups"}, {"frequency_cm-1": 627, "symmetry": "Ag", "relative_intensity": null, "raman_active": true, "kinetic_energy": "O 74%, S 26%", "motion": "bends SO₄ groups"}, {"frequency_cm-1": 632, "symmetry": "Au", "relative_intensity": 3, "raman_active": false, "kinetic_energy": "O 70%, S 23%", "motion": "bends SO₄ groups"}, {"frequency_cm-1": 653, "symmetry": "Ag", "relative_intensity": null, "raman_active": true, "kinetic_energy": "O 77%, S 23%", "motion": "bends SO₄ groups"}, {"frequency_cm-1": 680, "symmetry": "Au", "relative_intensity": 3, "raman_active": false, "kinetic_energy": "O 76%, S 18%", "motion": "bends SO₄ groups"}, {"frequency_cm-1": 994, "symmetry": "Au", "relative_intensity": 15, "raman_active": false, "kinetic_energy": "O 94%", "motion": "stretches S–O"}, {"frequency_cm-1": 1010, "symmetry": "Ag", "relative_intensity": null, "raman_active": true, "kinetic_energy": "O 99%", "motion": "stretches S–O symmetrically"}, {"frequency_cm-1": 1033, "symmetry": "Au", "relative_intensity": 74, "raman_active": false, "kinetic_energy": "O 63%, S 37%", "motion": "stretches S–O antisymmetrically"}, {"frequency_cm-1": 1042, "symmetry": "Au", "relative_intensity": 99, "raman_active": false, "kinetic_energy": "O 60%, S 40%", "motion": "stretches S–O antisymmetrically"}, {"frequency_cm-1": 1051, "symmetry": "Au", "relative_intensity": 100, "raman_active": false, "kinetic_energy": "O 58%, S 42%", "motion": "stretches S–O antisymmetrically"}, {"frequency_cm-1": 1097, "symmetry": "Ag", "relative_intensity": null, "raman_active": true, "kinetic_energy": "O 61%, S 39%", "motion": "stretches S–O antisymmetrically"}, {"frequency_cm-1": 1110, "symmetry": "Ag", "relative_intensity": null, "raman_active": true, "kinetic_energy": "O 62%, S 38%", "motion": "stretches S–O antisymmetrically"}, {"frequency_cm-1": 1145, "symmetry": "Ag", "relative_intensity": null, "raman_active": true, "kinetic_energy": "O 61%, S 39%", "motion": "stretches S–O antisymmetrically"}]}, "structure": {"cell": {"a": 5.039, "b": 5.185, "c": 7.211, "alpha": 68.28, "beta": 69.28, "gamma": 84.33}, "sites": [["Rh", "1a", 0, 0, 0], ["Rh", "1f", 0.5, 0, 0.5], ["S", "2i", 0.0646, 0.3628, 0.2646], ["O", "2i", 0.164, 0.6575, 0.1651], ["O", "2i", 0.1729, 0.2364, 0.4436], ["O", "2i", 0.1791, 0.2238, 0.1077], ["O", "2i", 0.2506, 0.6486, 0.65], ["F", "2i", 0.3774, 0.0716, 0.7692]], "relaxed_in": "r²SCAN", "starting_structure": "a calculated one from the Open Quantum Materials Database"}, "ground_state": {"method": "r²SCAN", "program": "dft", "energy_above_hull_meV_per_atom": 0, "magnetic_order": "none"}, "notes_on_the_results": {"notes": ["The second strongest line, at 1042 cm⁻¹, is 99% as strong as the strongest, so a small error could make them change places.", "The Born charges, as means over directions and each element's atoms, are 3.09 for Rh, 4.67 for S, −1.70 for O and −0.95 for F. A line's dipole needn't follow from the mean Born charges, since their principal values run from 2.23 to 3.89 for Rh, from −3.68 to −0.73 for O and from −2.26 to −0.27 for F."]}, "run_times": {"this_property": ["r²SCAN DFPT Γ-point phonons, permittivity and Born charges with their ground state (14 atoms, 96 k-points, further k-points of its own for the field's response): 71 s on 16 vCPUs (AMD EPYC)."]}}